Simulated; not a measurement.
{"series": "Al(CH3)2* + Ti(CH3)Cl3* → Al(CH3)2Cl* + Ti(CH3)Cl2*, on the clean faces of conductors", "what_changes": "the face", "about": "These values are gathered from the members' own records, and the series may have further members that aren't given here. A pair of members is compared in the methods that have both. The methods disagree on it if two put it in opposite orders, each by more than any stated margin, and it's otherwise too close to tell if one is within that margin. Signs are counted likewise. A percentage is null where the mean size is within the margin. Agreement between methods doesn't show that they're right.", "quantities": [{"quantity": "the reaction's energy, in eV", "methods_and_checks": ["Plane-wave PAW DFT. rev-vdW-DF2 made the structures and vibrations, from starts that learned potentials proposed, and r²SCAN+rVV10, optB88-vdW and RPBE are single points on those structures. optB88-vdW is close kin to rev-vdW-DF2, so their agreement shows little, and RPBE has no dispersion, so it binds large fragments too weakly. A star marks what is adsorbed. Each fragment is alone in its cell on a clean face, where a film that grows is crowded and rough. Energies are electronic, with no zero-point energy unless they say so. Against 9 binding energies of H, O and small molecules on Ru, Rh and Ir, derived from measurements, the mean absolute error was 0.33 eV (29% of the mean size) in rev-vdW-DF2, 0.49 (43%) in r²SCAN+rVV10, 0.33 (29%) in optB88-vdW and 0.29 (25%) in RPBE. In rev-vdW-DF2, all of them were too strong. RPBE's error is mostly that of NH₃ and two alkanes, which it binds too weakly or not at all. In rev-vdW-DF2, 7 differences between them of over 0.2 eV (0.61 on average) were 25% off, and 100% had the right sign. So rev-vdW-DF2 missed our pass mark (0.2 eV and 25%, with differences under 50% off and 85% right in sign). Trends between faces are barely tested. No measured case had a halogen, a precursor or a large ligand, or was on Mo or a compound. In all 26 whole reactions that were checked against tabulated enthalpies (of metal halides, carbonyls and RuO₄), all four methods put the way from the gaseous precursor to the film too far uphill, by a mean 1.6 to 1.9 eV a molecule (47% to 57% of the mean size). Their spread doesn't show this error, and how it's shared among the steps is unknown."], "members": [{"member": "Al₃Ti(110)", "note": "Ti(CH3)Cl2* has a moment in r²SCAN+rVV10 that differs from rev-vdW-DF2's by over 2 μB, so that energy may include the slab's own magnetism.", "rev-vdW-DF2": 0.45, "r²SCAN+rVV10": 0.4, "optB88-vdW": 0.45, "RPBE": 0.39}, {"member": "γ-TiAl(110)", "note": "Ti(CH3)Cl2* has a moment, but r²SCAN+rVV10 would make the whole slab a magnet. So that method ran without spin, and its energy includes rev-vdW-DF2's change with spin, of -0.01 eV. Ti(CH3)Cl2* has a moment in RPBE that differs from rev-vdW-DF2's by over 2 μB, so that energy may include the slab's own magnetism.", "rev-vdW-DF2": 0.1, "r²SCAN+rVV10": 0.08, "optB88-vdW": 0.11, "RPBE": 0.0}], "agreement": {"margin": 0.05, "all methods but RPBE": {"on_each_member's_sign": {"agree": 2, "disagree": 0}, "on_each_pair's_order": {"agree": 1, "disagree": 0}}, "all methods": {"on_each_member's_sign": {"agree": 1, "disagree": 0, "too_close_to_tell": 1}, "on_each_pair's_order": {"agree": 1, "disagree": 0}}, "r²SCAN+rVV10 against rev-vdW-DF2": {"on_each_member's_sign": {"agree": 2, "disagree": 0}, "on_each_pair's_order": {"agree": 1, "disagree": 0}, "mean_difference": -0.035, "mean_absolute_difference_as_percent_of_the_mean_size": 12.7, "mean_absolute_difference_in_changes_between_members_as_percent_of_their_mean_size": 8.6}, "optB88-vdW against rev-vdW-DF2": {"on_each_member's_sign": {"agree": 2, "disagree": 0}, "on_each_pair's_order": {"agree": 1, "disagree": 0}, "mean_difference": 0.005, "mean_absolute_difference_as_percent_of_the_mean_size": 1.8, "mean_absolute_difference_in_changes_between_members_as_percent_of_their_mean_size": 2.9}, "RPBE against rev-vdW-DF2": {"on_each_member's_sign": {"agree": 1, "disagree": 0, "too_close_to_tell": 1}, "on_each_pair's_order": {"agree": 1, "disagree": 0}, "mean_difference": -0.08, "mean_absolute_difference_as_percent_of_the_mean_size": 29.1, "mean_absolute_difference_in_changes_between_members_as_percent_of_their_mean_size": 11.4}}}, {"quantity": "the barrier, as the rise from the reactants to the highest of them, the top and the products, in eV", "methods_and_checks": ["Plane-wave PAW DFT. rev-vdW-DF2 made the structures and vibrations, from starts that learned potentials proposed, and r²SCAN+rVV10, optB88-vdW and RPBE are single points on those structures. optB88-vdW is close kin to rev-vdW-DF2, so their agreement shows little, and RPBE has no dispersion, so it binds large fragments too weakly. A star marks what is adsorbed. Each fragment is alone in its cell on a clean face, where a film that grows is crowded and rough. Energies are electronic, with no zero-point energy unless they say so. Against 15 barriers of small molecules on Ru, Rh, Ir and NiAl, derived from measurements (three are those of functionals that match molecular beams, one of them RPBE), the mean absolute error was 0.41 eV (46% of the mean size) in rev-vdW-DF2, 0.50 (55%) in r²SCAN+rVV10, 0.35 (39%) in optB88-vdW and 0.16 (18%) in RPBE. On average rev-vdW-DF2 put the 7 from the gas 0.56 eV (77%) too low, the 5 splittings on the surface 0.29 eV (31%) too low and the 3 recombinations 0.28 eV (22%) too high. In rev-vdW-DF2, 29 differences between them of over 0.2 eV (0.87 on average) were 58% off, and 86% had the right sign. So rev-vdW-DF2 missed our pass mark (0.2 eV and 25%, with differences under 50% off and 85% right in sign). RPBE met it. Trends between faces are barely tested. No measured case had a halogen, a precursor or a large ligand, or was on Mo or a silicide. In all 26 whole reactions that were checked against tabulated enthalpies (of metal halides, carbonyls and RuO₄), all four methods put the way from the gaseous precursor to the film too far uphill, by a mean 1.6 to 1.9 eV a molecule (47% to 57% of the mean size). Their spread doesn't show this error, and how it's shared among the steps is unknown."], "members": [{"member": "Al₃Ti(110)", "note": "Further bonds part past its top. Ti(CH3)Cl2* has a moment in r²SCAN+rVV10 that differs from rev-vdW-DF2's by over 2 μB, so that energy may include the slab's own magnetism.", "rev-vdW-DF2": 0.45, "r²SCAN+rVV10": 0.4, "optB88-vdW": 0.45, "RPBE": 0.56}, {"member": "γ-TiAl(110)", "note": "On the lowest proposed path DFT couldn't converge this step's saddle, so the barrier is only an estimate, which may be too high or too low. Ti(CH3)Cl2* has a moment, but r²SCAN+rVV10 would make the whole slab a magnet. So that method ran without spin, and its energy includes rev-vdW-DF2's change with spin, of -0.01 eV. Ti(CH3)Cl2* has a moment in RPBE that differs from rev-vdW-DF2's by over 2 μB, so that energy may include the slab's own magnetism. The top has a moment, but r²SCAN+rVV10 would make the whole slab a magnet. So that method ran without spin, and its energy includes rev-vdW-DF2's change with spin, of -0.01 eV. The top has a moment in RPBE that differs from rev-vdW-DF2's by over 2 μB, so that energy may include the slab's own magnetism.", "r²SCAN+rVV10": 0.4, "optB88-vdW": 0.43, "RPBE": 0.45}]}]}